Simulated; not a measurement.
{"formula": "BaMg3Sn2", "space_group": "C2/m", "property": "Seebeck coefficient against doping and temperature", "of": {"carriers": "holes"}, "method": {"name": "Boltzmann equation at a constant relaxation time, on r²SCAN's bands with spin–orbit coupling", "program": "The DFT code and BoltzTraP2 26.3.1", "known_error": "In our tests on six undoped semimetals at 300 K, it had the wrong sign in four, and missed the measured coefficients by 9 to 177 μV/K. In later tests with the DFT code on ScAs and WSi₂, whose bands overlap by over 1 eV, it had the right signs, and missed their small coefficients by up to 7 μV/K. Our only test on a doped crystal whose bands overlap by over 0.1 eV in r²SCAN was Cu₃SbSe₄, which is really a semiconductor, and there it missed measured coefficients by up to 340 μV/K. Our checks add no k-points between the lines that a note describes, so a value can occasionally be off by several times what they show, above all where many bands cross near an edge, as in a supercell."}, "notes": ["Each mass is that of one parabolic band with as many holes and the same conductivity or Seebeck coefficient. Those are of the holes alone, and count the undoped crystal's own among them.", "The values without an axis are for grains of all orientations side by side. In so low a symmetry the axes are the conductivity's principal ones, which are found anew at each doping and temperature.", "While one sign of carrier conducts, the coefficient depends on how the relaxation time changes with energy, and not on its length. The second set of values has scattering in proportion to the density of states, which in doped crystals missed measurements by more, nearly always falling short, and sometimes had the wrong sign. Among undoped semimetals it had the measured sign in CoSi, NbP, NbAs, TaAs and ScAs, but on r²SCAN's bands not in Fe₂VAl.", "Doping only moves the Fermi level in the static crystal's bands, which is crude at 10²¹ per cm³. Phonon drag and polarons are left out, and whether the crystal can be so doped or so heated isn't calculated."], "caution": "Some of these results are doubtful; see the notes after them.", "structure": {"cell": {"a": 18.301, "b": 4.721, "c": 8.862, "beta": 115.18}, "sites": [["Ba", "4i", 0.1451, 0, 0.0613], ["Mg", "4i", 0.0449, 0, 0.382], ["Mg", "4i", 0.3179, 0, 0.5521], ["Mg", "4i", 0.4099, 0, 0.3398], ["Sn", "4i", 0.198, 0, 0.6875], ["Sn", "4i", 0.4846, 0, 0.8217]], "relaxed_in": "r²SCAN", "starting_structure": "a calculated one from the Alexandria database"}, "values": {"net_doping_per_cm3": [1e+18, 1e+19, 1e+20, 1e+21], "seebeck_coefficient_microvolt_per_K": {"300 K": [13, 13, 13, 11], "600 K": [19, 19, 20, 22], "900 K": [20, 20, 22, 27]}, "seebeck_coefficient_with_scattering_by_density_of_states_microvolt_per_K": {"300 K": [17, 16, 15, 15], "600 K": [25, 25, 26, 26], "900 K": [28, 28, 29, 30]}, "seebeck_coefficient_by_axis_microvolt_per_K": {"best conducting": {"300 K": [12, 12, 14, 17], "600 K": [20, 20, 22, 28], "900 K": [25, 25, 27, 31]}, "second": {"300 K": [17, 16, 13, 15], "600 K": [9, 9, 12, 26], "900 K": [0, 1, 5, 30]}, "third": {"300 K": [10, 10, 11, -8], "600 K": [28, 28, 24, -1], "900 K": [32, 32, 30, 11]}}, "conductivity_over_relaxation_time_1e18_per_ohm_m_s": {"300 K": [76, 77, 78, 95], "600 K": [79, 79, 80, 96], "900 K": [82, 82, 83, 97]}, "conductivity_over_relaxation_time_by_axis_1e18_per_ohm_m_s": {"best conducting": {"300 K": [120, 120, 120, 160], "600 K": [130, 130, 130, 160], "900 K": [140, 140, 140, 160]}, "second": {"300 K": [54, 54, 55, 68], "600 K": [57, 57, 58, 69], "900 K": [63, 63, 63, 72]}, "third": {"300 K": [53, 53, 54, 55], "600 K": [50, 50, 51, 54], "900 K": [47, 47, 48, 53]}}, "undoped_seebeck_coefficient_microvolt_per_K": {"300 K": 13, "600 K": 19, "900 K": 20}, "undoped_seebeck_coefficient_with_scattering_by_density_of_states_microvolt_per_K": {"300 K": 17, "600 K": 25, "900 K": 28}, "undoped_seebeck_coefficient_by_axis_microvolt_per_K": {"best conducting": {"300 K": 12, "600 K": 20, "900 K": 25}, "second": {"300 K": 17, "600 K": 9, "900 K": 0}, "third": {"300 K": 10, "600 K": 28, "900 K": 32}}, "undoped_conductivity_over_relaxation_time_1e18_per_ohm_m_s": {"300 K": 76, "600 K": 79, "900 K": 82}, "undoped_conductivity_over_relaxation_time_by_axis_1e18_per_ohm_m_s": {"best conducting": {"300 K": 120, "600 K": 130, "900 K": 140}, "second": {"300 K": 54, "600 K": 57, "900 K": 63}, "third": {"300 K": 53, "600 K": 50, "900 K": 47}}, "undoped_carriers_of_each_sign_per_cm3": {"300 K": 3.9e+20, "600 K": 4.7e+20, "900 K": 5.7e+20}, "fermi_level_below_the_valence_band_top_eV": {"300 K": [0.16, 0.16, 0.17, 0.28], "600 K": [0.16, 0.16, 0.17, 0.28], "900 K": [0.16, 0.16, 0.17, 0.29]}, "conductivity_mass_in_electron_masses": {"300 K": [0.28, 0.28, 0.29, 0.37], "600 K": [0.31, 0.31, 0.32, 0.39], "900 K": [0.36, 0.36, 0.36, 0.43]}, "seebeck_mass_in_electron_masses": {"300 K": [1.1, 1.1, 1.1, 0.96], "600 K": [1.1, 1.1, 1.1, 0.94], "900 K": [1.0, 1.0, 1.0, 0.88]}, "highest_power_factor_over_relaxation_time_1e10_W_per_m_K2_s": {"300 K": null, "600 K": 4.6, "900 K": 7.0}, "doping_at_that_power_factor_per_cm3": {"300 K": null, "600 K": 1e+21, "900 K": 1e+21}, "seebeck_coefficient_at_that_power_factor_microvolt_per_K": {"300 K": null, "600 K": 22, "900 K": 27}, "overlap_of_these_bands_eV": 0.39}, "ground_state": {"method": "r²SCAN", "program": "dft", "energy_above_hull_meV_per_atom": 16, "magnetic_order": "none"}, "notes_on_the_results": {"notes": ["The undoped crystal's own electrons and holes change the coefficient by 10 μV/K or more up to 10²¹ per cm³ at 300 K, up to 10²¹ at 600 K and up to 10²¹ at 900 K, and the second set's often at heavier doping and lower temperature too. Those values hang on the overlap, and on giving electrons and holes the same relaxation time. r²SCAN can close a real gap. HSE06 gives these bands no gap.", "The bands have an overlap of 0.39 eV, against an overlap of 0.38 eV without spin–orbit coupling. A narrow gap or an overlap can change much with the method, and these results with it.", "Within 0.3 eV of their top, the valence bands have maxima at a point near k = (0.27, 0.08, −0.02) (4 valleys), at a point near k = (0.67, 0, −0.37) (2 valleys, 0.03 eV lower), at a point near k = (0.01, 0.49, 0) (2 valleys, 0.04 eV lower) and at a point near k = (0.48, 0, −0.15) (2 valleys, 0.22 eV lower). Here k is in the reciprocal axes of the conventional cell. Valleys with a barrier of under 15 meV between them count as one. Where two bands cross, the interpolation can make the crossing look like a valley.", "The sums count the calculated bands' states within 1.2 eV of the band edges, with BoltzTraP2's limit on the Fermi function's argument (fd._FD_XMAX) set to 60. For the second set, our script finds the mean squared velocity at each energy in bins of 0.005 meV, on up to eight randomly shifted k-meshes.", "BoltzTraP2 interpolated the bands from 2,195 k-points that symmetry leaves distinct, and misses further points near the edges by about 4 meV. The crystal's lattice planes lie up to 8.3 Å apart, so each k-point near a band edge was put on a line of 12 across the zone, at right angles to those planes. As a check, the sums were repeated with lines of half as many, and with a Fourier series that is smoother from one line to the next, and on a coarser mesh of the interpolated bands, each time with other random shifts. That changes the given tables of Seebeck coefficients and conductivities by 2% or less, with a coefficient's size taken as at least 86 μV/K and at most 500. Any that it changes by over 5%, or doesn't give, is null, as is an axis's coefficient wherever its conductivity is. So is any mass or power factor that rests on one, or itself changes by over 10%, or whose best doping isn't settled.", "If the real crystal has a gap, even HSE06 may leave it too narrow or closed, since the structure was relaxed without one, which can move the bonds that set it.", "The undoped values hang on the overlap, and the coefficient above all on the assumption that electrons and holes have the same relaxation time.", "The highest power factor is sought among the dopings of 10¹⁷ to 10²¹ per cm³ that give the coefficient the carriers' own sign, and leave the Fermi level within 0.5 eV of the overlap. At 600 and 900 K it is still rising at one of those limits. At 600 and 900 K its coefficient is under 100 μV/K in size, so the carriers' own conduction of heat would leave a poor thermoelectric."]}, "run_times": {"this_property": ["r²SCAN+SOC single point with band energies, 6 runs (12 atoms, 160 k-points): from 45 s (bands at 40 k-points) to 2.0 min (bands at 263 k-points) on 16 vCPUs (AMD EPYC), summing to 8.3 min.", "r²SCAN+SOC single point with band energies, 6 runs (12 atoms, 160 k-points): from 85 s (bands at 231 k-points) to 5.2 min (bands at 230 k-points) on 16 vCPUs (Intel Xeon), summing to 16 min.", "BoltzTraP2, band interpolation and Boltzmann transport, 3 runs (12 atoms, 11 bands): from 51 s to 2.0 min (both of those: 2,195 irreducible k-points) on 4 vCPUs (AMD EPYC), summing to 4.2 min.", "BoltzTraP2, band interpolation and Boltzmann transport (12 atoms, 11 bands, 2,195 irreducible k-points): 1.9 min on 16 vCPUs (AMD EPYC).", "BoltzTraP2, band interpolation and search for valleys (12 atoms, 11 bands, 820 irreducible k-points): 19 s on 4 vCPUs (AMD EPYC).", "Together these used 7.4 vCPU-hours."]}}